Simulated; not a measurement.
{"material": "amorphous Al₀.₇Ta₀.₃O₁.₈ on Si₃Ge", "family": "amorphous insulators on silicon, germanium and other cubic channels", "design": {"channel": "Si3Ge", "host": "Al", "guest": "Ta", "share": 0.3, "nitrogen": 0}, "what": "one periodic stack of amorphous Al₀.₇Ta₀.₃O₁.₈ and Si₃Ge(001), with two interfaces", "formula": "Al32Ta14Ge24O99Si64", "method": "A stack is periodic, with two abrupt interfaces on Si₃Ge(001), and has no native oxide, interlayer, hydrogen or fixed charge. The insulator has just enough extra anions to take the electrons of the faces' cut bonds. The channel is an unstrained, ordered cell of eight atoms, and not a random alloy. The insulator was melted and quenched between the faces by the learned potential PET-MAD, with every mass set to 25 u, under restraints that keep the channel whole, its back bonds free of anions, the anions apart and the film unpolarised. Then r²SCAN relaxed it for up to about eight steps at one k-point, with the channel's inner planes held, and lined up the two sides by the potentials at their atoms. The insulator's edges are medians over 6 cells of the glass alone, which PET-MAD quenched and r²SCAN relaxed. They are from PBE0 with 1/ε∞ of exact exchange, in one snapshot of PET-MAD's zero-point and 300 K vibrations. The channel's edges are HSE06's at r²SCAN's lattice, with the valence edge raised as spin–orbit coupling raises r²SCAN's. The code is our DFT code, but for the channel's lattice and spin–orbit shift and the glass's ε∞, which are VASP's.", "check_against_measurements": {"summary": "This method failed its check, against internal photoemission from one group on 12 channels and photoemission from seven groups on silicon. Between channels, a change in the insulator's conduction edge over the channel's valence edge was 0.68 eV off (root mean square), where 0.5 was allowed and predicting no change gives 0.70. A change of insulator was 0.69 eV off for electrons, against 0.64, and 0.87 for holes, against 0.92. Without silica, both were about twice as far off as predicting no change. Against internal photoemission, the conduction edges of insulators other than silica lay 0.5 eV too low on silicon, on average, and 0.5 eV too high on germanium. Barriers for holes were 0.7 eV too high on average, and Al₂O₃'s and HfO₂'s on silicon 0.9 to 2.3 eV too high. Nine of the alloy channels weren't compared, SiGe among them. The channel's gap, which the barrier for electrons subtracts, is unchecked, as are the density, the permittivity and the bonds.", "properties": {}}, "caveats": ["The potential feels no long-range field, and it sets where the ions near the interface end up, and so the interface's dipole. Melting eight pairs again in r²SCAN moved their mean barriers by up to 0.7 eV, and the standard errors leave that out.", "A stack has a gap if r²SCAN gives it over 0.3 eV at its one k-point. The others are averaged in, and the mean is unsound if they are the majority.", "By our own rule, a cell is partly crystallised if its cations' strongest Bragg peak is over half a perfect crystal's. Glassy ones have 0.15 to 0.4 of it, and some lie between.", "The hybrid's gaps of these glasses can miss those of real films by about 2 eV either way. Silica's is 9.9 eV against a measured 8.9 (Afanas'ev and Stesmans, 2000)."], "against_photoemission": "This very pair wasn't compared. In the check's Al₂O₃ on Si, the insulator's conduction edge over the channel's valence edge is 1.37 eV below the median of 4 series of measurements (whose values span 0.6 eV), and the barrier for holes is 1.87 eV above the median of 6 series of measurements (whose values span 1.0 eV). This design may miss by another amount.", "this_stack": {"electron_barrier_ev": null, "hole_barrier_ev": null, "r2scan_gap_at_one_k_point_ev": 1.081}, "mean_of_all_stacks": {"electron_barrier_ev": null, "hole_barrier_ev": null, "percent_with_a_gap": 90.0}, "partly_crystallised": false, "strongest_bragg_peak_of_the_cations": 0.203, "mean_atom_of_the_channel_faces": {"bonds_to_insulator_anions": 2.062, "bonds_to_insulator_cations": 0.0, "bonds_along_the_face": 0.0, "share_with_under_four_bonds": 0.0}, "largest_force_left_ev_angstrom": 0.142, "quench_ps": 13.8, "structure_from_learned_potential": {"lattice_angstrom": [[10.99, 0.0, 0.0], [0.0, 10.99, 0.0], [0.0, 0.0, 31.226]], "sites_fractional": [["Si", 0.9791, 0.9851, 0.4445], ["Si", 0.2787, 0.2614, 0.4426], ["Si", 0.9753, 0.4863, 0.437], ["Si", 0.2721, 0.7591, 0.4439], ["Si", 0.474, 0.9767, 0.444], ["Si", 0.776, 0.2717, 0.4369], ["Si", 0.4598, 0.488, 0.4462], ["Si", 0.7886, 0.7672, 0.4394], ["Ge", 0.1276, 0.3687, 0.4005], ["Si", 0.3833, 0.1254, 0.3974], ["Ge", 0.1219, 0.8711, 0.4017], ["Si", 0.3716, 0.623, 0.3966], ["Ge", 0.6158, 0.3801, 0.402], ["Si", 0.8806, 0.1244, 0.3966], ["Ge", 0.6247, 0.869, 0.4022], ["Si", 0.8817, 0.6297, 0.3919], ["Si", 0.0026, 0.2494, 0.3527], ["Ge", 0.2496, 0.0002, 0.3544], ["Si", 0.0062, 0.7534, 0.3511], ["Ge", 0.246, 0.4983, 0.3527], ["Si", 0.5027, 0.2513, 0.3532], ["Ge", 0.7477, 0.9988, 0.354], ["Si", 0.5007, 0.7484, 0.3538], ["Ge", 0.7455, 0.5008, 0.3529], ["Si", 0.1236, 0.1264, 0.308], ["Si", 0.3764, 0.3736, 0.308], ["Si", 0.1236, 0.6264, 0.308], ["Si", 0.3764, 0.8736, 0.308], ["Si", 0.6236, 0.1264, 0.308], ["Si", 0.8764, 0.3736, 0.308], ["Si", 0.6236, 0.6264, 0.308], ["Si", 0.8764, 0.8736, 0.308], ["Si", 0.9986, 0.0014, 0.2649], ["Si", 0.2514, 0.2486, 0.2649], ["Si", 0.9986, 0.5014, 0.2649], ["Si", 0.2514, 0.7486, 0.2649], ["Si", 0.4986, 0.0014, 0.2649], ["Si", 0.7514, 0.2486, 0.2649], ["Si", 0.4986, 0.5014, 0.2649], ["Si", 0.7514, 0.7486, 0.2649], ["Ge", 0.1236, 0.3736, 0.2209], ["Si", 0.3764, 0.1264, 0.2209], ["Ge", 0.1236, 0.8736, 0.2209], ["Si", 0.3764, 0.6264, 0.2209], ["Ge", 0.6236, 0.3736, 0.2209], ["Si", 0.8764, 0.1264, 0.2209], ["Ge", 0.6236, 0.8736, 0.2209], ["Si", 0.8764, 0.6264, 0.2209], ["Si", 0.9986, 0.2486, 0.176], ["Ge", 0.2514, 0.0014, 0.176], ["Si", 0.9986, 0.7486, 0.176], ["Ge", 0.2514, 0.5014, 0.176], ["Si", 0.4986, 0.2486, 0.176], ["Ge", 0.7514, 0.0014, 0.176], ["Si", 0.4986, 0.7486, 0.176], ["Ge", 0.7514, 0.5014, 0.176], ["Si", 0.1236, 0.1264, 0.132], ["Si", 0.3764, 0.3736, 0.132], ["Si", 0.1236, 0.6264, 0.132], ["Si", 0.3764, 0.8736, 0.132], ["Si", 0.6236, 0.1264, 0.132], ["Si", 0.8764, 0.3736, 0.132], ["Si", 0.6236, 0.6264, 0.132], ["Si", 0.8764, 0.8736, 0.132], ["Si", 0.9993, 0.9979, 0.0874], ["Si", 0.2551, 0.2501, 0.0893], ["Si", 1.0, 0.502, 0.0877], ["Si", 0.2547, 0.7464, 0.0877], ["Si", 0.5031, 0.001, 0.0885], ["Si", 0.7516, 0.2486, 0.0876], ["Si", 0.4976, 0.5037, 0.0881], ["Si", 0.7576, 0.743, 0.0904], ["Ge", 0.1264, 0.3724, 0.0451], ["Si", 0.3944, 0.1422, 0.046], ["Ge", 0.1242, 0.8639, 0.0436], ["Si", 0.3817, 0.6291, 0.0412], ["Ge", 0.6285, 0.3816, 0.0457], ["Si", 0.8766, 0.1257, 0.0429], ["Ge", 0.6284, 0.8631, 0.0485], ["Si", 0.8854, 0.6333, 0.0432], ["Si", 0.0258, 0.2273, 0.0025], ["Ge", 0.2457, 0.0231, 0.0109], ["Si", 0.0144, 0.735, 0.9931], ["Ge", 0.2351, 0.514, 0.9976], ["Si", 0.5098, 0.2716, 0.9971], ["Ge", 0.7739, 0.9646, 0.0029], ["Si", 0.5338, 0.7293, 0.9993], ["Ge", 0.7467, 0.5193, 0.9994], ["O", 0.8105, 0.4763, 0.9508], ["O", 0.5881, 0.7137, 0.8171], ["O", 0.4144, 0.3002, 0.5871], ["O", 0.0055, 0.7662, 0.5248], ["O", 0.7318, 0.5873, 0.7675], ["O", 0.7501, 0.2254, 0.486], ["Al", 0.6915, 0.082, 0.6954], ["Al", 0.4065, 0.9459, 0.5353], ["Al", 0.9742, 0.9197, 0.7015], ["O", 0.9146, 0.7482, 0.7158], ["O", 0.2004, 0.222, 0.9038], ["O", 0.2439, 0.994, 0.7306], ["O", 0.2418, 0.9481, 0.5288], ["Al", 0.1592, 0.8046, 0.534], ["O", 0.9482, 0.2539, 0.7544], ["O", 0.2483, 0.7467, 0.9305], ["O", 0.1307, 0.3837, 0.6044], ["Al", 0.9657, 0.8906, 0.9276], ["O", 0.2529, 0.5048, 0.9381], ["Al", 0.2585, 0.5841, 0.7573], ["O", 0.3085, 0.9821, 0.961], ["O", 0.3903, 0.2146, 0.7264], ["Al", 0.3025, 0.7132, 0.8314], ["O", 0.4521, 0.7857, 0.5455], ["O", 0.4827, 0.8012, 0.9575], ["Al", 0.8604, 0.9721, 0.7705], ["O", 0.3029, 0.9946, 0.8791], ["O", 0.0321, 0.0322, 0.9205], ["Ta", 0.6088, 0.7484, 0.5801], ["O", 0.5619, 0.4966, 0.8236], ["Ta", 0.5108, 0.8033, 0.6855], ["O", 0.8746, 0.8864, 0.8828], ["O", 0.2484, 0.8514, 0.8052], ["O", 0.1056, 0.6092, 0.9848], ["O", 0.3491, 0.113, 0.8146], ["O", 0.6428, 0.1125, 0.6407], ["Al", 0.8216, 0.504, 0.8053], ["O", 0.8985, 0.3054, 0.8778], ["Al", 0.0546, 0.6703, 0.7009], ["O", 0.4873, 0.1378, 0.8991], ["O", 0.1581, 0.6233, 0.6539], ["O", 0.0132, 0.9208, 0.7603], ["Al", 0.1356, 0.6244, 0.9171], ["O", 0.7583, 0.6921, 0.5652], ["Al", 0.7497, 0.2371, 0.6263], ["O", 0.5292, 0.6974, 0.7303], ["Ta", 0.5052, 0.4273, 0.6092], ["O", 0.0879, 0.291, 0.692], ["O", 0.2386, 0.1893, 0.4847], ["O", 0.1787, 0.6491, 0.8591], ["Al", 0.6113, 0.8679, 0.8022], ["O", 0.991, 0.2635, 0.5279], ["O", 0.4939, 0.0097, 0.4941], ["O", 0.6306, 0.9168, 0.5781], ["O", 0.3703, 0.8694, 0.4483], ["O", 0.0241, 0.5192, 0.7194], ["Al", 0.9531, 0.2011, 0.6993], ["O", 0.6217, 0.1632, 0.7393], ["O", 0.8734, 0.3813, 0.4455], ["Al", 0.5554, 0.5869, 0.7745], ["Al", 0.321, 0.1695, 0.5977], ["O", 0.4917, 0.5632, 0.9038], ["Al", 0.3651, 0.9469, 0.8254], ["O", 0.7524, 0.1097, 0.8978], ["O", 0.0168, 0.5265, 0.89], ["O", 0.5397, 0.4301, 0.7433], ["Al", 0.1694, 0.8724, 0.7573], ["O", 0.6296, 0.3407, 0.8906], ["O", 0.6133, 0.9504, 0.8496], ["Ta", 0.0892, 0.3852, 0.7503], ["Al", 0.5968, 0.0717, 0.5883], ["O", 0.8288, 0.9972, 0.7147], ["Al", 0.4717, 0.1288, 0.7699], ["Al", 0.1595, 0.09, 0.5166], ["Ta", 0.8239, 0.289, 0.5368], ["O", 0.9946, 0.579, 0.5763], ["O", 0.3769, 0.6284, 0.7906], ["O", 0.7789, 0.6866, 0.4831], ["Al", 0.5359, 0.3565, 0.847], ["O", 0.4721, 0.5641, 0.4902], ["O", 0.995, 0.5493, 0.4838], ["Ta", 0.6195, 0.6211, 0.8696], ["O", 0.6323, 0.6294, 0.9843], ["Al", 0.056, 0.5598, 0.8328], ["Ta", 0.3579, 0.8619, 0.9218], ["Ta", 0.2148, 0.15, 0.7078], ["Ta", 0.7196, 0.9396, 0.8955], ["O", 0.669, 0.7574, 0.8983], ["Al", 0.6337, 0.2024, 0.9157], ["O", 0.4359, 0.4373, 0.6622], ["O", 0.2816, 0.5513, 0.5613], ["O", 0.1768, 0.715, 0.7384], ["O", 0.1839, 0.2401, 0.761], ["O", 0.7632, 0.8479, 0.7814], ["Ta", 0.0335, 0.1896, 0.9017], ["O", 0.0377, 0.1648, 0.84], ["O", 0.9054, 0.8771, 0.9817], ["O", 0.5315, 0.2483, 0.8057], ["O", 0.7762, 0.5346, 0.862], ["O", 0.932, 0.6387, 0.805], ["O", 0.8706, 0.8859, 0.4528], ["Ta", 0.3433, 0.1693, 0.8726], ["O", 0.8098, 0.4538, 0.536], ["O", 0.0435, 0.0696, 0.6912], ["Al", 0.0518, 0.2635, 0.5809], ["O", 0.3529, 0.813, 0.6624], ["O", 0.6127, 0.1987, 0.9712], ["Ta", 0.8971, 0.6332, 0.5256], ["O", 0.135, 0.1317, 0.9947], ["O", 0.3687, 0.3736, 0.4567], ["O", 0.6037, 0.736, 0.6406], ["O", 0.2546, 0.7157, 0.4963], ["O", 0.0824, 0.8314, 0.673], ["O", 0.9856, 0.272, 0.9546], ["O", 0.485, 0.9587, 0.783], ["O", 0.9709, 0.4167, 0.8069], ["O", 0.5864, 0.9459, 0.6985], ["Ta", 0.8986, 0.241, 0.8149], ["O", 0.7552, 0.3505, 0.7973], ["O", 0.1733, 0.1562, 0.5705], ["Al", 0.3866, 0.636, 0.5299], ["O", 0.2716, 0.4519, 0.7266], ["O", 0.1883, 0.7622, 0.5874], ["Al", 0.8726, 0.456, 0.9009], ["O", 0.8228, 0.0934, 0.8029], ["O", 0.6589, 0.3739, 0.6219], ["O", 0.2805, 0.1552, 0.6517], ["O", 0.4033, 0.8062, 0.8617], ["O", 0.1614, 0.5058, 0.7928], ["O", 0.8968, 0.259, 0.5999], ["Al", 0.6297, 0.3087, 0.7652], ["Al", 0.84, 0.7086, 0.7641], ["O", 0.6867, 0.9524, 0.9554], ["O", 0.5147, 0.5816, 0.5782], ["O", 0.698, 0.1892, 0.5687], ["O", 0.3861, 0.3481, 0.8726], ["Al", 0.3954, 0.4435, 0.9203], ["O", 0.8058, 0.214, 0.6799], ["O", 0.426, 0.3589, 0.9672], ["Ta", 0.147, 0.5495, 0.5976], ["Al", 0.2063, 0.782, 0.6424], ["Al", 0.4093, 0.3764, 0.7146], ["O", 0.0237, 0.7465, 0.9379], ["O", 0.432, 0.0569, 0.5783], ["O", 0.0342, 0.0297, 0.4898]]}, "structure_after_r2scan": {"lattice_angstrom": [[10.99, 0.0, 0.0], [0.0, 10.99, 0.0], [0.0, 0.0, 31.226]], "sites_fractional": [["Si", 0.9764, 0.9833, 0.4429], ["Si", 0.2773, 0.2583, 0.4413], ["Si", 0.9732, 0.485, 0.4354], ["Si", 0.2708, 0.7573, 0.4424], ["Si", 0.4726, 0.9742, 0.4429], ["Si", 0.7749, 0.2702, 0.435], ["Si", 0.4576, 0.485, 0.4446], ["Si", 0.7863, 0.7663, 0.4374], ["Ge", 0.1264, 0.3674, 0.4005], ["Si", 0.3826, 0.1233, 0.397], ["Ge", 0.1202, 0.8692, 0.4016], ["Si", 0.3701, 0.6206, 0.3959], ["Ge", 0.6142, 0.3784, 0.4019], ["Si", 0.8798, 0.1236, 0.3957], ["Ge", 0.6227, 0.8674, 0.4016], ["Si", 0.8806, 0.6289, 0.391], ["Si", 0.0016, 0.249, 0.3521], ["Ge", 0.2491, 0.9987, 0.3539], ["Si", 0.0051, 0.7523, 0.3505], ["Ge", 0.245, 0.4966, 0.3519], ["Si", 0.5013, 0.2501, 0.3527], ["Ge", 0.7472, 0.9976, 0.3533], ["Si", 0.4988, 0.7472, 0.3532], ["Ge", 0.7445, 0.4993, 0.3524], ["Si", 0.1236, 0.1264, 0.308], ["Si", 0.3764, 0.3736, 0.308], ["Si", 0.1236, 0.6264, 0.308], ["Si", 0.3764, 0.8736, 0.308], ["Si", 0.6236, 0.1264, 0.308], ["Si", 0.8764, 0.3736, 0.308], ["Si", 0.6236, 0.6264, 0.308], ["Si", 0.8764, 0.8736, 0.308], ["Si", 0.9986, 0.0014, 0.2649], ["Si", 0.2514, 0.2486, 0.2649], ["Si", 0.9986, 0.5014, 0.2649], ["Si", 0.2514, 0.7486, 0.2649], ["Si", 0.4986, 0.0014, 0.2649], ["Si", 0.7514, 0.2486, 0.2649], ["Si", 0.4986, 0.5014, 0.2649], ["Si", 0.7514, 0.7486, 0.2649], ["Ge", 0.1236, 0.3736, 0.2209], ["Si", 0.3764, 0.1264, 0.2209], ["Ge", 0.1236, 0.8736, 0.2209], ["Si", 0.3764, 0.6264, 0.2209], ["Ge", 0.6236, 0.3736, 0.2209], ["Si", 0.8764, 0.1264, 0.2209], ["Ge", 0.6236, 0.8736, 0.2209], ["Si", 0.8764, 0.6264, 0.2209], ["Si", 0.9986, 0.2486, 0.176], ["Ge", 0.2514, 0.0014, 0.176], ["Si", 0.9986, 0.7486, 0.176], ["Ge", 0.2514, 0.5014, 0.176], ["Si", 0.4986, 0.2486, 0.176], ["Ge", 0.7514, 0.0014, 0.176], ["Si", 0.4986, 0.7486, 0.176], ["Ge", 0.7514, 0.5014, 0.176], ["Si", 0.1236, 0.1264, 0.132], ["Si", 0.3764, 0.3736, 0.132], ["Si", 0.1236, 0.6264, 0.132], ["Si", 0.3764, 0.8736, 0.132], ["Si", 0.6236, 0.1264, 0.132], ["Si", 0.8764, 0.3736, 0.132], ["Si", 0.6236, 0.6264, 0.132], ["Si", 0.8764, 0.8736, 0.132], ["Si", 0.997, 0.9982, 0.0871], ["Si", 0.2527, 0.2517, 0.0888], ["Si", 0.998, 0.5037, 0.0876], ["Si", 0.2515, 0.7485, 0.0875], ["Si", 0.4995, 0.0035, 0.0885], ["Si", 0.7492, 0.2504, 0.0877], ["Si", 0.4964, 0.5037, 0.0881], ["Si", 0.7534, 0.7465, 0.0901], ["Ge", 0.1207, 0.372, 0.0441], ["Si", 0.3895, 0.1419, 0.0447], ["Ge", 0.1206, 0.8652, 0.042], ["Si", 0.376, 0.6281, 0.0413], ["Ge", 0.6251, 0.3814, 0.0447], ["Si", 0.8714, 0.126, 0.0426], ["Ge", 0.6204, 0.8647, 0.0477], ["Si", 0.8798, 0.6341, 0.043], ["Si", 0.02, 0.2258, 0.0018], ["Ge", 0.2403, 0.0251, 0.0097], ["Si", 0.0063, 0.7364, 0.993], ["Ge", 0.2267, 0.5159, 0.9976], ["Si", 0.5046, 0.2713, 0.9965], ["Ge", 0.7661, 0.9663, 0.0031], ["Si", 0.5256, 0.728, 0.9994], ["Ge", 0.7406, 0.5225, 0.9995], ["O", 0.7983, 0.4795, 0.9497], ["O", 0.5761, 0.7145, 0.816], ["O", 0.4052, 0.2967, 0.5863], ["O", 1.0, 0.7644, 0.5233], ["O", 0.7193, 0.5889, 0.7663], ["O", 0.7488, 0.2218, 0.484], ["Al", 0.6781, 0.0828, 0.6938], ["Al", 0.4019, 0.9424, 0.5338], ["Al", 0.9605, 0.9202, 0.7003], ["O", 0.9008, 0.7489, 0.7148], ["O", 0.1866, 0.2231, 0.9017], ["O", 0.2281, 0.9958, 0.7302], ["O", 0.2372, 0.9443, 0.5274], ["Al", 0.1547, 0.8008, 0.5324], ["O", 0.9343, 0.2564, 0.7536], ["O", 0.2369, 0.7478, 0.9297], ["O", 0.1255, 0.3809, 0.6034], ["Al", 0.9543, 0.8909, 0.9275], ["O", 0.2425, 0.5042, 0.9378], ["Al", 0.2445, 0.5874, 0.7563], ["O", 0.3007, 0.9844, 0.959], ["O", 0.3762, 0.2178, 0.7255], ["Al", 0.2897, 0.7153, 0.8311], ["O", 0.447, 0.783, 0.544], ["O", 0.4724, 0.7988, 0.9574], ["Al", 0.8457, 0.9739, 0.7691], ["O", 0.2937, 0.9958, 0.8783], ["O", 0.0188, 0.0331, 0.9193], ["Ta", 0.6033, 0.7466, 0.5789], ["O", 0.5475, 0.4983, 0.8224], ["Ta", 0.4972, 0.8045, 0.6845], ["O", 0.8628, 0.8861, 0.8823], ["O", 0.2362, 0.8537, 0.8045], ["O", 0.0965, 0.6096, 0.9832], ["O", 0.3376, 0.1147, 0.8134], ["O", 0.6359, 0.1092, 0.6384], ["Al", 0.8092, 0.5055, 0.804], ["O", 0.8852, 0.3083, 0.8768], ["Al", 0.0399, 0.6712, 0.6995], ["O", 0.4776, 0.1411, 0.8976], ["O", 0.1452, 0.6239, 0.6533], ["O", 0.9986, 0.9227, 0.7591], ["Al", 0.1242, 0.6243, 0.9177], ["O", 0.754, 0.69, 0.5648], ["Al", 0.7411, 0.2352, 0.6243], ["O", 0.516, 0.6977, 0.7289], ["Ta", 0.4945, 0.4253, 0.6079], ["O", 0.075, 0.2917, 0.6915], ["O", 0.2365, 0.1853, 0.4834], ["O", 0.1654, 0.6513, 0.8584], ["Al", 0.5988, 0.8693, 0.8024], ["O", 0.986, 0.2654, 0.5267], ["O", 0.4913, 0.0073, 0.4933], ["O", 0.6263, 0.9149, 0.5759], ["O", 0.3693, 0.8668, 0.4476], ["O", 0.0104, 0.5192, 0.7178], ["Al", 0.9397, 0.2028, 0.6986], ["O", 0.6073, 0.1661, 0.7372], ["O", 0.8709, 0.3807, 0.444], ["Al", 0.5426, 0.5897, 0.7736], ["Al", 0.3131, 0.1655, 0.597], ["O", 0.4782, 0.5633, 0.9026], ["Al", 0.3539, 0.9487, 0.825], ["O", 0.7425, 0.1115, 0.8958], ["O", 0.0051, 0.5276, 0.8892], ["O", 0.5262, 0.4328, 0.7421], ["Al", 0.1548, 0.8743, 0.7573], ["O", 0.6197, 0.3423, 0.8883], ["O", 0.5997, 0.9526, 0.8495], ["Ta", 0.0744, 0.3874, 0.75], ["Al", 0.5903, 0.0693, 0.5859], ["O", 0.8145, 0.9972, 0.7131], ["Al", 0.4589, 0.1309, 0.7689], ["Al", 0.1561, 0.0867, 0.5151], ["Ta", 0.8184, 0.2878, 0.535], ["O", 0.9911, 0.5745, 0.5744], ["O", 0.3623, 0.6316, 0.7897], ["O", 0.7748, 0.687, 0.4817], ["Al", 0.5224, 0.3579, 0.8459], ["O", 0.4693, 0.5612, 0.4889], ["O", 0.9907, 0.5488, 0.4825], ["Ta", 0.607, 0.62, 0.8689], ["O", 0.6247, 0.63, 0.9833], ["Al", 0.0434, 0.5626, 0.8325], ["Ta", 0.3486, 0.8607, 0.9216], ["Ta", 0.201, 0.1514, 0.7068], ["Ta", 0.7089, 0.9405, 0.895], ["O", 0.6567, 0.7578, 0.8963], ["Al", 0.6244, 0.2049, 0.9142], ["O", 0.4242, 0.4378, 0.6608], ["O", 0.2761, 0.5497, 0.5605], ["O", 0.1604, 0.7174, 0.7376], ["O", 0.1716, 0.2439, 0.7601], ["O", 0.7497, 0.8495, 0.7804], ["Ta", 0.0196, 0.1907, 0.9013], ["O", 0.0213, 0.1651, 0.839], ["O", 0.8973, 0.8788, 0.9816], ["O", 0.5189, 0.2512, 0.804], ["O", 0.765, 0.5354, 0.8604], ["O", 0.9199, 0.6399, 0.8035], ["O", 0.8668, 0.8855, 0.4511], ["Ta", 0.3315, 0.1695, 0.8719], ["O", 0.8043, 0.453, 0.5335], ["O", 0.0296, 0.0711, 0.6905], ["Al", 0.0455, 0.2616, 0.5796], ["O", 0.3386, 0.813, 0.6621], ["O", 0.6069, 0.2, 0.9696], ["Ta", 0.8916, 0.6318, 0.524], ["O", 0.1287, 0.1314, 0.9918], ["O", 0.3675, 0.3702, 0.4555], ["O", 0.59, 0.7373, 0.6393], ["O", 0.2508, 0.7129, 0.4947], ["O", 0.0663, 0.8322, 0.6707], ["O", 0.9755, 0.2727, 0.9542], ["O", 0.4737, 0.9603, 0.7821], ["O", 0.9582, 0.4172, 0.8061], ["O", 0.5722, 0.948, 0.6964], ["Ta", 0.8832, 0.2423, 0.8148], ["O", 0.7418, 0.3535, 0.7953], ["O", 0.1664, 0.1527, 0.5691], ["Al", 0.384, 0.6316, 0.529], ["O", 0.2591, 0.4561, 0.7255], ["O", 0.1799, 0.7593, 0.5863], ["Al", 0.8603, 0.4583, 0.9002], ["O", 0.8069, 0.0962, 0.8008], ["O", 0.6471, 0.3705, 0.6206], ["O", 0.2686, 0.1525, 0.6507], ["O", 0.3922, 0.807, 0.8608], ["O", 0.1468, 0.5091, 0.7917], ["O", 0.8897, 0.2553, 0.5984], ["Al", 0.6165, 0.3111, 0.7635], ["Al", 0.8266, 0.7103, 0.7632], ["O", 0.6795, 0.9527, 0.9545], ["O", 0.5088, 0.5797, 0.5763], ["O", 0.6906, 0.1881, 0.5668], ["O", 0.3741, 0.3492, 0.8718], ["Al", 0.3845, 0.4427, 0.9202], ["O", 0.7937, 0.2148, 0.6784], ["O", 0.4199, 0.3574, 0.9661], ["Ta", 0.1414, 0.5472, 0.5971], ["Al", 0.1926, 0.7821, 0.6413], ["Al", 0.3958, 0.3797, 0.7135], ["O", 0.0115, 0.7463, 0.9375], ["O", 0.4247, 0.0536, 0.5771], ["O", 0.0303, 0.0278, 0.4884]]}, "definitions": "The barrier for holes is the channel's valence edge less the insulator's, and that for electrons is the insulator's conduction edge less the channel's. By our own rule, the glass's valence edge passes over one filled level for every 20 anions, which in oxides usually puts it 0.2 to 0.7 eV under the highest, and with nitrogen can put it further. Its conduction edge passes over up to as many empty levels that are spread over fewer than ten atoms.", "notes_on_the_results": {"why_null": "On silicon, melts by this potential put the conduction edges of Al₂O₃, AlN and ZrO₂ 0.9 to 1.7 eV below those from internal photoemission. Si₃Ge wasn't compared, but its faces are mostly silicon, so its barriers are left null too where the cations are mostly Al or mostly Zr."}, "run_times": ["r²SCAN and HSE06 on the channel's crystal in our DFT code (8 atoms): 120 s on 16 vCPUs (Intel Xeon).", "melt, quench and vibrations of the glass with PET-MAD, 6 runs (112 atoms): 2,034 to 2,178 s each on 4 vCPUs (AMD EPYC).", "r²SCAN relaxation of the glass in our DFT code, 6 runs (112 atoms): 104 to 454 s each on 16 vCPUs (AMD EPYC, Intel Xeon).", "levels of the glass in our DFT code, once with HSE06 and twice with dielectric-dependent PBE0, 6 runs (112 atoms): 170 to 621 s each on 16 vCPUs (AMD EPYC, Intel Xeon).", "melt and quench of the insulator on the channel with PET-MAD, 10 runs (233 atoms): 605 to 1,490 s each on 16 vCPUs (AMD EPYC, Intel Xeon).", "r²SCAN relaxation of the stack in our DFT code, 10 runs (233 atoms): 104 to 267 s each on 16 vCPUs (AMD EPYC, Intel Xeon)."]}